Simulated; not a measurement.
{"formula": "LaZnSn", "space_group": "P6_3/mmc", "property": "surface energy and work function", "of": {"face": "(0 0 0 1)", "terminations": ["La, with Zn at 1.64 Å beneath it as cut", "Zn, with Sn at 0.67 Å beneath it as cut"]}, "method": {"name": "r²SCAN on a slab", "program": "dft", "known_error": "In our r²SCAN tests, work functions were 0.2 eV too low on average and up to 0.7 (37 faces of 16 crystals), and five elements' mean surface energies within 21% of measurement; compounds' are untested."}, "notes": ["The surface stress is rough: in our test on one face of a metal, it went from 0.8 to 1.9 N/m with the mesh and the thickness.", "The cut breaks 16.5 La–Sn (3.51 Å), 16.5 La–Zn (3.11 Å) and 5.5 Zn–Zn (3.28 Å) bonds per nm², for the two new faces together.", "The slab's two sides differ, so its energy and stress are their means, and any pair of numbers is in the order of the terminations.", "The slab is bare and stoichiometric. A learned potential (PET-OMat) chose its cut and starting positions, from which r²SCAN relaxed it, with its middle held. A reconstruction may have been missed, and no other thickness was tried.", "The values leave out spin–orbit coupling."], "values": {"mean_surface_energy_J_per_m2": 1.23, "work_function_eV": [3.0, 4.74], "mean_tensile_surface_stress_averaged_over_directions_N_per_m": 0.4, "outer_atoms_move_out_from_slab_middle_A": [{"La": -0.06}, {"Zn": -0.6}]}, "structure": {"cell": {"a": 4.581, "c": 17.359}, "sites": [["La", "2a", 0, 0, 0], ["La", "2b", 0, 0, 0.25], ["Zn", "4f", "1/3", "2/3", 0.1557], ["Sn", "4f", "1/3", "2/3", 0.617]], "relaxed_in": "r²SCAN", "starting_structure": "a calculated one from the Materials Project", "slab": {"atoms": 12, "thickness_A": 17.4, "surface_cell": {"a": 4.58, "b": 4.58, "gamma": 120.0}}}, "ground_state": {"method": "r²SCAN", "program": "dft", "energy_above_hull_meV_per_atom": 0, "magnetic_order": "none"}, "notes_on_the_results": {"notes": ["Another cut of this face gives 1.21 J/m²."]}, "run_times": {"this_property": ["The learned potential PET-OMat, first guess at the structure, which DFT may not use (12 atoms): 14 s on 4 vCPUs (AMD EPYC).", "The learned potential PET-OMat, screening and relaxations of candidate slabs, 3 runs (at most 112 atoms): from 27 s (1 face) to 6.2 min (14 faces) on 16 vCPUs, summing to 7.4 min.", "r²SCAN relaxation in a fixed cell, 5 runs (cell with vacuum): from 19 s (12 atoms, 64 k-points, 5 steps) to 2.8 min (36 atoms, 24 k-points, 6 steps) on 16 vCPUs (AMD EPYC), summing to 7.9 min.", "r²SCAN single point, 7 runs: from 35 s (24 atoms, 84 k-points, cell with vacuum) to 2.2 min (36 atoms, 48 k-points, cell with vacuum) on 16 vCPUs (AMD EPYC), summing to 8.5 min.", "r²SCAN single point, 2 runs (12 atoms): 37 s (576 k-points) and 47 s (144 k-points, cell with vacuum) on 4 vCPUs (AMD EPYC).", "Together these used 6.5 vCPU-hours.", "These runs were for 5 cuts of its faces together."]}}